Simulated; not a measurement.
{"formula": "W3Te2Se4", "space_group": "P-6m2", "property": "point defect", "of": {"defect": "interstitial H"}, "method": {"name": "r²SCAN+rVV10 supercell at one k-point, searched from several starting structures in PBEsol, corrected for its size, and set against HSE06's band edges", "program": "VASP 6.6.1, with our DFT code for the band edges and the permittivity, and pydefect 0.10.1 for the correction", "known_error": "Hydrogen's levels were 0.07 eV from measured ones on average in eight semiconductors; formation energies were 0.5 eV off for Schottky and Frenkel pairs, nearly all in halides, and a like calculation of neutral oxygen vacancies was 0.8 eV off."}, "notes": ["Charges from +1 to −1 were calculated, in a supercell of 81 atoms whose images lie 10.1 Å apart. There, at one mean-value k-point, away from Γ, VASP relaxed 14 defect structures with PBEsol, and then, with r²SCAN+rVV10, the best at each charge that the defect held. A relaxation stops, often at its first step in the second functional, once it is predicted to gain under 4 meV more in the first or 8 meV in the second, and that gain is counted. One that runs out of steps may have up to 50 meV left. The size correction (after Kumagai and Oba) uses a static permittivity of 6.0 to 16.1 by axis.", "H₂ is taken as no richer than at 1000 K and 1 bar, and all else is at 0 K.", "Only its likeliest places were calculated, so a lower one may have been missed. Only the nearest neighbours are listed, so longer bonds may be left out.", "The remaining notes are on the crystal's structure and ground state.", "Without spin–orbit coupling, a narrow gap in r²SCAN+rVV10 of a compound of Sb, Te, Hg or Tl can be too wide as well as too narrow.", "With spin–orbit coupling a gap in r²SCAN+rVV10 is usually too narrow, so it needn't be nearer the real one than the gap without."], "caution": "Some of these results are doubtful; see the notes after them.", "values": {"host_band_gap_eV": 1.09, "stable_charges": [1, 0], "transition_levels": [{"charges": "+1/0", "above_valence_band_eV": 1.04, "below_conduction_band_eV": 0.05, "kind": "shallow donor"}], "formation_energy_with_fermi_level_at_valence_band_top_eV": {"+1": 0.28, "0": 1.32}, "formation_energy_with_fermi_level_in_mid_gap_eV": 0.82, "growth_for_these_energies": {"favours_the_defect": "most", "chemical_potentials_from_elements_at_0_K_eV": {"H": -0.71}, "in_equilibrium_with": ["H₂ gas at 1000 K and 1 bar"]}}, "structure": {"cell": {"a": 3.373, "c": 20.91}, "sites": [["W", "1a", 0, 0, 0], ["W", "2h", "1/3", "2/3", 0.3295], ["Te", "2h", "1/3", "2/3", 0.0893], ["Se", "2g", 0, 0, 0.251], ["Se", "2g", 0, 0, 0.4079]], "relaxed_in": "r²SCAN+rVV10", "starting_structure": "a calculated one from the Alexandria database"}, "ground_state": {"method": "r²SCAN+rVV10", "program": "our DFT code", "energy_above_hull_meV_per_atom": 50, "magnetic_order": "none"}, "notes_on_the_results": {"notes": ["Aligned by the mean electrostatic potential, HSE06's valence-band top lies 0.15 eV below r²SCAN+rVV10's, and its conduction-band bottom 0.14 eV above r²SCAN+rVV10's, whose gap is 0.80 eV with the supercell's settings. These values leave out spin–orbit coupling, which narrows the ground state's gap by 0.24 eV. Unless it is said below, a deep level stays put while those edges move, so its depth changes by that edge's shift.", "The level (+1/0) is shallow: no deeper state of its electron was found by a search that began in PBEsol, and a hydrogen-like model with a calculated band mass of 0.48 free-electron masses binds it by roughly 0.049 eV.", "At a charge of +1, it has 3 W at 1.95 Å.", "In r²SCAN+rVV10 the lowest state at a charge of −1 came from the proton's own structure, and lies 0.25 eV below the best from the other starting structures. From +1 to that state the H stays bonded to W, and the highest filled orbital then has its largest share, 8%, on one W.", "With the Fermi level at the valence-band top, the formation energy is 2.92 eV at a charge of −1. By these runs that charge is never stable, and in a larger cell the defect may not keep it."]}, "run_times": {"this_property": ["Our DFT code, r²SCAN single point, 2 runs (9 atoms): 12 s (98 k-points) and 16 s (242 k-points) on 4 vCPUs (AMD EPYC).", "Our DFT code, r²SCAN single point with band energies, 2 runs (9 atoms, 98 k-points): 12 s (bands at 6 k-points) and 16 s (bands at 39 k-points) on 4 vCPUs (AMD EPYC).", "Our DFT code, HSE06 single point with band energies (9 atoms, 128 k-points, bands at 3 k-points): 1.8 min on 16 vCPUs (AMD EPYC).", "Our DFT code, r²SCAN single point with band energies (9 atoms, 162 k-points, bands at 4 k-points): 12 s on 4 vCPUs (AMD EPYC).", "Our DFT code, r²SCAN DFPT Γ-point phonons, permittivity and Born charges with their ground state (9 atoms, 242 k-points, further k-points of its own for the field's response): 75 s on 16 vCPUs (AMD EPYC).", "pydefect, finite-size charge corrections, 15 runs: 3 to 4 s each on 4 vCPUs (AMD EPYC), summing to 48 s.", "Its runs, timed or not, include those on the perfect crystal, and any on an element, but not those behind its hull of competing phases."]}}